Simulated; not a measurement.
{"formula": "ScHf2Sb", "space_group": "Cmcm", "property": "electric field gradients and quadrupole couplings", "method": {"name": "r²SCAN", "program": "dft", "known_error": "In our tests on 74 crystals, 83 quadrupole couplings of various elements lay typically 10% from the measured ones, and within 25% four times in five, though small ones can be far off."}, "notes": ["The gradients are for atoms at rest. Vzz is the tensor's principal value of largest size. A coupling is the size of eQVzz/h, for the isotope's tabulated quadrupole moment Q (Stone, IAEA, INDC(NDS)-0833, 2021). A site's number counts its element's sites in the structure's order.", "Spin–orbit coupling is left out, which can move the gradients at and beside Hf and Sb. In our tests it moved some heavy elements' by next to nothing, and Bi's in Bi₂Se₃ by over half."], "caution": "Some of these results are doubtful; see the notes after them.", "structure": {"cell": {"a": 4.237, "b": 20.394, "c": 4.251}, "sites": [["Sc", "4c", 0, 0.191, 0.25], ["Hf", "4c", 0, 0.5538, 0.25], ["Hf", "4c", 0, 0.9444, 0.25], ["Sb", "4c", 0, 0.3339, 0.25]], "relaxed_in": "r²SCAN", "starting_structure": "a calculated one from the Alexandria database"}, "values": {"sites": {"Sc": {"Vzz_1e21_V_per_m2": -3.36, "asymmetry": 0.04, "isotope": "45Sc", "quadrupole_coupling_size_MHz": 17.9, "highest_NQR_line_MHz": 3.83}, "Hf1": {"Vzz_1e21_V_per_m2": 4.14, "asymmetry": 0.55, "isotope": "177Hf", "quadrupole_coupling_size_MHz": 337, "highest_NQR_line_MHz": 70.0}, "Hf2": {"Vzz_1e21_V_per_m2": 3.74, "asymmetry": 0.54, "isotope": "177Hf", "quadrupole_coupling_size_MHz": 305, "highest_NQR_line_MHz": 63.4}, "Sb": {"Vzz_1e21_V_per_m2": -0.65, "asymmetry": 0.0, "Vzz_axis": "along b (towards a neighbouring Sc)", "isotope": "121Sb", "quadrupole_coupling_size_MHz": 8.53, "highest_NQR_line_MHz": 2.56}}}, "ground_state": {"method": "r²SCAN", "program": "dft", "energy_above_hull_meV_per_atom": 0, "magnetic_order": "none"}, "notes_on_the_results": {"notes": ["By Löwdin's projections, Sb's p orbital along the axis of Vzz holds 1.33 electrons, and the two across it 1.34 each on average. These counts move charge from anions to cations, so they compare only between sites with like neighbours, and to about 0.03 electron. In our tests an imbalance of under 0.2 electron followed the gradient poorly.", "At Sc, Hf1 and Hf2, a coarser mesh of k-points may change the gradient by up to a quarter, or by 0.04 × 10²¹ V/m² where it is small."]}, "run_times": {"this_property": ["r²SCAN single point with electric field gradients, 2 runs (8 atoms): 24 s (1,200 k-points) and 30 s (2,080 k-points) on 16 vCPUs (AMD EPYC).", "r²SCAN single point (8 atoms, 480 k-points): 40 s on 4 vCPUs (AMD EPYC).", "Together these used 17 vCPU-minutes."]}}